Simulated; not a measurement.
{"material": "amorphous Sb₆₀S₄₀", "family": "infrared chalcogenide glasses", "design": {"base": "S", "second": "Sb", "second_percent": 60, "third": null, "third_percent": 0, "fourth": null, "fourth_percent": 0}, "nominal_atomic_percent": {"S": 40.0, "Sb": 60.0}, "method": "One cell of this glass, which learned potentials quenched from the melt and DFT then relaxed. One cell's values scatter about the glass's. The melts were cooled under a load, which was chosen to bring six trial glasses near their measured densities. So fast a quench leaves more disorder than a real glass has, and the composition may really crystallise or unmix. VASP then calculated the cells in r²SCAN+rVV10 at one k-point, without spin. A learned potential proposes how the ions follow a strain or a field, and directions in which it slides are pinned. That can leave one cell's modulus a fifth too high. The moduli are Voigt's averages, an upper bound. Neighbours are counted within 0.4 Å of the sum of their covalent radii but not across four-membered rings, and their means are over the atoms. The mean bond length averages each kind of bond's median. The formation energy is from the elements' crystals and molecules, with no correction. The electrons' responses are plain r²SCAN's. The spectrum is of independent electrons on a finer mesh, with the empty bands raised by HSE06's shift. Tauc's line is fitted where α is 100,000 to 400,000 per cm. The index is at 1550 nm, from that spectrum alone. The index leaves out the defects' absorption, below the Tauc gap or under 0.25 eV in r²SCAN. A nearly gapless cell's index can be a fifth from the others'.", "check_against_measurements": {"summary": "Against measurements on chalcogenide films and glasses, this method's mean error, and its root-mean-square error in a change, were: density 3% low and 4% (32 cases, and 1 with no value); Young's modulus 14% low and 20% (32 cases); index 7% high and 11% (18 cases); dielectric constant κ 4% high and 24% (8 cases, and 2 with no value); Tauc gap 22% low and 29% (27 cases). Over amorphous materials of all sorts, they were 1% high and 2% for 50 bond lengths, and 1% high and 13% for 53 coordination numbers. Between like materials the Tauc gap did no better than predicting no change. There were too few cases to judge dielectric constant κ. No formation energy or thermal conductivity was compared.", "properties": {"density": {"bar": "met", "least_change_taken_as_resolved": "10%"}, "Young's modulus": {"bar": "missed, with an error in a change of 20%, against a bar of 13% and 44% for predicting no change", "least_change_taken_as_resolved": "22%"}, "refractive index": {"bar": "missed, with an error in a change of 11%, against a bar of 3.5% and 22% for predicting no change", "least_change_taken_as_resolved": "13%"}, "mean bond length": {"bar": "missed, with an error in a change of 2.7% among films, against a bar of 2% and 22% for predicting no change", "least_change_taken_as_resolved": "4%"}, "mean coordination number": {"bar": "missed, with an error in a change of 13% (15% among films), against a bar of 10% and 69% for predicting no change", "least_change_taken_as_resolved": "17%"}}, "failed": {"Tauc gap, between like materials": "an error in a change of 29%, against a bar of 9% and 24% for predicting no change"}}, "atoms_in_the_cell": {"S": 40, "Sb": 60}, "density_g_per_cm3": 4.882, "youngs_modulus_gpa": 25.812, "mean_coordination": 2.66, "mean_bond_length_angstrom": 2.66, "formation_energy_ev_per_atom": -0.079, "bulk_modulus_gpa": 18.585, "shear_modulus_gpa": 10.174, "failures": [], "structure_from_the_learned_potential": {"cubic_cell_side_angstrom": 14.218, "positions_angstrom": {"S": [[2.121, 12.667, 6.931], [8.772, 13.543, 10.218], [5.646, 12.6, 4.891], [9.444, 2.679, 13.882], [2.547, 0.928, 13.116], [6.51, 5.064, 4.064], [13.06, 12.256, 5.07], [3.645, 0.715, 9.667], [5.624, 9.47, 3.128], [3.249, 4.06, 6.438], [8.88, 6.059, 11.846], [1.269, 10.275, 11.872], [3.731, 7.31, 5.183], [0.943, 3.472, 9.41], [1.382, 6.666, 11.052], [3.697, 10.827, 9.403], [6.306, 11.662, 12.392], [7.456, 12.038, 1.617], [10.558, 13.225, 2.464], [13.376, 1.324, 6.882], [6.557, 1.68, 7.694], [4.821, 7.831, 8.529], [0.98, 6.65, 7.485], [3.031, 6.801, 0.047], [13.424, 6.844, 1.561], [0.552, 2.612, 4.083], [6.873, 6.651, 0.902], [2.225, 11.06, 3.91], [13.739, 11.485, 8.897], [13.871, 14.085, 1.896], [9.98, 11.258, 12.664], [7.304, 5.304, 8.98], [10.098, 2.542, 3.538], [12.179, 5.377, 12.571], [12.589, 3.596, 1.6], [6.102, 0.567, 12.155], [4.968, 5.874, 11.678], [3.057, 0.402, 2.44], [3.611, 10.495, 0.268], [10.246, 8.24, 0.111]], "Sb": [[12.223, 8.723, 11.125], [1.166, 13.166, 4.674], [13.927, 4.998, 0.034], [5.183, 3.381, 0.19], [4.479, 1.942, 3.802], [9.639, 5.92, 5.371], [4.617, 0.087, 7.477], [9.717, 13.962, 6.456], [14.124, 8.608, 14.159], [0.692, 13.478, 9.785], [2.4, 8.793, 1.439], [11.329, 2.592, 10.264], [7.758, 8.006, 5.998], [11.635, 0.275, 4.282], [6.891, 2.842, 11.582], [13.229, 13.231, 12.082], [11.418, 11.426, 10.473], [2.808, 12.132, 11.281], [12.269, 6.794, 4.991], [2.947, 3.337, 12.515], [3.348, 4.091, 2.279], [5.027, 11.768, 2.464], [6.413, 9.338, 13.176], [5.815, 11.963, 8.759], [1.832, 5.77, 5.347], [8.452, 5.481, 2.508], [5.513, 10.556, 6.24], [8.272, 13.161, 12.661], [13.009, 4.624, 9.052], [8.242, 2.625, 1.829], [10.864, 7.309, 8.96], [11.874, 0.322, 8.474], [1.133, 1.914, 1.775], [10.111, 5.774, 13.883], [2.576, 10.306, 6.319], [10.635, 10.73, 6.895], [9.16, 8.795, 12.19], [3.397, 7.78, 12.058], [2.305, 1.893, 5.702], [6.52, 7.193, 10.278], [8.677, 12.384, 3.775], [8.711, 9.212, 8.421], [10.031, 9.786, 4.221], [12.534, 3.742, 6.339], [0.502, 9.262, 9.696], [2.43, 5.425, 9.117], [9.759, 3.809, 7.276], [4.703, 0.51, 0.069], [11.588, 1.639, 0.451], [5.825, 6.103, 7.047], [13.228, 1.895, 12.298], [12.891, 10.107, 3.726], [0.516, 12.432, 0.274], [4.849, 6.538, 2.925], [12.471, 10.763, 0.905], [12.619, 8.621, 7.138], [7.584, 9.096, 1.58], [8.4, 1.631, 9.427], [8.323, 2.063, 5.455], [4.459, 3.018, 10.042]]}}, "structure_relaxed_by_dft": {"cubic_cell_side_angstrom": 14.295, "positions_angstrom": {"S": [[2.166, 12.651, 7.148], [8.812, 13.778, 10.332], [5.594, 12.587, 4.95], [9.435, 2.564, 13.77], [2.483, 0.839, 13.081], [6.633, 4.884, 4.087], [13.129, 12.696, 5.713], [3.763, 0.596, 9.825], [5.724, 9.513, 3.137], [3.232, 3.954, 6.582], [9.027, 6.28, 11.735], [1.359, 10.283, 12.005], [3.886, 7.176, 5.191], [0.906, 3.548, 9.516], [1.439, 6.753, 11.096], [3.821, 10.83, 9.536], [6.349, 11.773, 12.512], [7.601, 12.124, 1.652], [10.869, 13.135, 2.72], [13.408, 1.707, 6.934], [6.582, 1.606, 7.695], [4.861, 7.746, 8.491], [1.068, 6.731, 7.484], [3.147, 6.781, 0.062], [13.577, 6.704, 1.606], [0.547, 2.619, 4.074], [7.073, 6.713, 0.958], [2.069, 10.968, 4.146], [13.849, 11.62, 9.065], [13.927, 13.963, 2.028], [10.074, 11.474, 12.782], [7.403, 5.289, 9.068], [9.768, 2.329, 3.156], [12.257, 5.38, 12.659], [12.474, 3.501, 1.605], [6.153, 0.682, 12.252], [4.935, 5.838, 11.666], [3.009, 0.341, 2.424], [3.593, 10.517, 0.347], [10.341, 8.297, 0.07]], "Sb": [[12.301, 8.874, 11.117], [1.142, 13.157, 4.912], [13.919, 4.821, 0.073], [4.963, 3.481, 0.071], [4.453, 1.921, 3.73], [9.905, 6.406, 4.877], [4.591, 0.07, 7.541], [9.81, 0.009, 6.57], [0.05, 8.413, 14.263], [0.823, 13.556, 9.946], [2.487, 8.732, 1.513], [11.348, 2.639, 10.356], [7.796, 8.008, 6.009], [11.911, 0.243, 4.527], [6.829, 2.967, 11.573], [13.398, 13.258, 12.217], [11.513, 11.641, 10.54], [2.916, 12.159, 11.435], [12.65, 7.444, 4.727], [2.75, 3.252, 12.483], [3.244, 4.098, 2.287], [5.163, 11.818, 2.494], [6.548, 9.453, 13.256], [5.845, 11.985, 8.708], [1.904, 5.702, 5.411], [8.406, 5.062, 2.27], [5.46, 10.495, 6.245], [8.28, 13.346, 12.772], [13.061, 4.77, 9.334], [7.924, 2.257, 1.438], [10.996, 7.407, 8.954], [11.99, 0.489, 8.517], [1.042, 1.744, 1.799], [10.099, 5.856, 13.837], [2.53, 10.281, 6.539], [10.637, 10.882, 7.041], [9.299, 9.039, 12.22], [3.465, 7.789, 12.147], [2.304, 1.819, 5.653], [6.538, 7.188, 10.317], [8.738, 12.695, 3.836], [8.727, 9.169, 8.466], [9.8, 10.008, 4.398], [12.755, 4.034, 6.562], [0.569, 9.39, 9.779], [2.453, 5.48, 9.157], [9.896, 4.257, 6.828], [4.664, 0.566, 0.006], [11.487, 1.535, 0.452], [5.917, 5.98, 7.074], [13.179, 1.809, 12.411], [12.594, 10.151, 3.637], [0.517, 12.35, 0.353], [4.964, 6.392, 2.976], [12.516, 10.477, 0.73], [12.742, 8.899, 7.194], [7.727, 9.214, 1.626], [8.346, 1.746, 9.448], [8.428, 2.236, 5.289], [4.378, 2.984, 10.054]]}}, "run_times": ["melt and quench on a learned NEP in LAMMPS, and an anneal on PET-MAD-S 1.6, 6 runs (100 atoms): 838 to 1,247 s each on 4 vCPUs (AMD EPYC).", "r²SCAN+rVV10 relaxation in VASP, 6 runs (100 atoms): 512 to 1,158 s each on 16 vCPUs (AMD EPYC, Intel Xeon).", "r²SCAN response to a field in VASP, with no result, 2 runs: 4,817 to 7,685 s each on 16 vCPUs (AMD EPYC, Intel Xeon).", "r²SCAN+rVV10 elastic constants in VASP, 6 runs (100 atoms): 859 to 1,347 s each on 16 vCPUs (AMD EPYC, Intel Xeon).", "HSE06 levels in VASP, 4 runs (100 atoms): 150 to 213 s each on 16 vCPUs (AMD EPYC, Intel Xeon).", "r²SCAN optical spectrum in VASP, 4 runs (100 atoms): 359 to 629 s each on 16 vCPUs (AMD EPYC, Intel Xeon).", "r²SCAN response to a field in VASP, 2 runs (100 atoms): 1,233 to 2,987 s each on 16 vCPUs (AMD EPYC, Intel Xeon).", "r²SCAN+rVV10 force constants in VASP, with no result: 334 s on 16 vCPUs (AMD EPYC).", "r²SCAN+rVV10 force constants in VASP (100 atoms): 864 s on 16 vCPUs (AMD EPYC)."]}